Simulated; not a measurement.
{"formula": "ZrTaC2", "space_group": "R-3m", "property": "electric field gradients and quadrupole couplings", "method": {"name": "r²SCAN", "program": "dft", "known_error": "In our tests on 74 crystals, 83 quadrupole couplings of various elements lay typically 10% from the measured ones, and within 25% four times in five, though small ones can be far off."}, "notes": ["The gradients are for atoms at rest. Vzz is the tensor's principal value of largest size. A coupling is the size of eQVzz/h, for the isotope's tabulated quadrupole moment Q (Stone, IAEA, INDC(NDS)-0833, 2021).", "Spin–orbit coupling is left out, which can move the gradients at and beside Ta. In our tests it moved some heavy elements' by next to nothing, and Bi's in Bi₂Se₃ by over half."], "caution": "Some of these results are doubtful; see the notes after them.", "structure": {"cell": {"a": 3.23, "c": 15.917}, "sites": [["Zr", "3a", 0, 0, 0], ["Ta", "3b", 0, 0, 0.5], ["C", "6c", 0, 0, 0.2452]], "relaxed_in": "r²SCAN", "starting_structure": "a calculated one from the Materials Project"}, "values": {"sites": {"Zr": {"Vzz_1e21_V_per_m2": 0.89, "asymmetry": 0.0, "isotope": "91Zr", "quadrupole_coupling_size_MHz": 3.79, "highest_NQR_line_MHz": 1.14}, "Ta": {"Vzz_1e21_V_per_m2": -4.9, "asymmetry": 0.0, "Vzz_axis": "along c", "isotope": "181Ta", "quadrupole_coupling_size_MHz": 376, "highest_NQR_line_MHz": 80.5}, "C": {"Vzz_1e21_V_per_m2": -0.06, "asymmetry": 0.0}}}, "ground_state": {"method": "r²SCAN", "program": "dft", "energy_above_hull_meV_per_atom": 0, "magnetic_order": "none"}, "notes_on_the_results": {"notes": ["By Löwdin's projections, Ta's d orbitals hold 3.63 electrons, and dxy + dx²−y² − (dxz + dyz)/2 − dz² is −0.05, with z along the axis of Vzz. These counts move charge from anions to cations, so they compare only between sites with like neighbours, and to about 0.03 electron. A positive imbalance makes Vzz more positive, but uneven p orbitals, which aren't counted, often outweigh it.", "At Zr and C, a coarser mesh of k-points may change the gradient by up to a quarter, or by 0.04 × 10²¹ V/m² where it is small."]}, "run_times": {"this_property": ["r²SCAN single point with electric field gradients (4 atoms, 21,952 k-points): 10 s on 16 vCPUs (AMD EPYC).", "r²SCAN single point with electric field gradients (4 atoms, 8,788 k-points): 16 s on 4 vCPUs (AMD EPYC).", "r²SCAN single point (4 atoms, 5,324 k-points): 14 s on 4 vCPUs (AMD EPYC).", "Together these used 4.7 vCPU-minutes."]}}